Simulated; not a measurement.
{"formula": "YScP2", "space_group": "P4/mmm", "property": "electric field gradients and quadrupole couplings", "method": {"name": "r²SCAN", "program": "dft", "known_error": "In our tests on 74 crystals, 83 quadrupole couplings of various elements lay typically 10% from the measured ones, and within 25% four times in five, though small ones can be far off."}, "notes": ["The gradients are for atoms at rest. Vzz is the tensor's principal value of largest size. A coupling is the size of eQVzz/h, for the isotope's tabulated quadrupole moment Q (Stone, IAEA, INDC(NDS)-0833, 2021). A site's number counts its element's sites in the structure's order."], "caution": "Some of these results are doubtful; see the notes after them.", "structure": {"cell": {"a": 3.904, "c": 5.513}, "sites": [["Y", "1a", 0, 0, 0], ["Sc", "1d", 0.5, 0.5, 0.5], ["P", "1b", 0, 0, 0.5], ["P", "1c", 0.5, 0.5, 0]], "relaxed_in": "r²SCAN", "starting_structure": "a calculated one from the Alexandria database"}, "values": {"sites": {"Y": {"Vzz_1e21_V_per_m2": 0.33, "asymmetry": 0.0}, "Sc": {"Vzz_1e21_V_per_m2": -0.24, "asymmetry": 0.0, "Vzz_axis": "along c (towards a neighbouring P)", "isotope": "45Sc", "quadrupole_coupling_size_MHz": 1.29, "highest_NQR_line_MHz": 0.277}, "P1": {"Vzz_1e21_V_per_m2": -2.17, "asymmetry": 0.0}, "P2": {"Vzz_1e21_V_per_m2": 2.18, "asymmetry": 0.0}}}, "ground_state": {"method": "r²SCAN", "program": "dft", "energy_above_hull_meV_per_atom": 55, "magnetic_order": "none"}, "notes_on_the_results": {"notes": ["At Y, P1 and P2, a coarser mesh of k-points may change the gradient by up to a quarter, or by 0.04 × 10²¹ V/m² where it is small."]}, "run_times": {"this_property": ["r²SCAN single point with electric field gradients (4 atoms, 12,000 k-points): 11 s on 16 vCPUs (AMD EPYC).", "r²SCAN single point with electric field gradients (4 atoms, 4,500 k-points): 16 s on 4 vCPUs (Intel Xeon).", "Together these used 4.0 vCPU-minutes."]}}